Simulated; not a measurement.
{"formula": "Ba2VN3", "space_group": "Cmce", "property": "point defect", "of": {"defect": "Si on V's site"}, "method": {"name": "r²SCAN supercell at one k-point, searched from several starting structures in PBEsol, relaxed in VASP, given its energies by single points in our DFT code, corrected for its size, and set against HSE06's band edges", "program": "VASP 6.6.1 for the supercells' structures, with our DFT code for their energies, our DFT code for the band edges and the permittivity, and pydefect 0.10.1 for the correction", "known_error": "Twenty-four acceptors' levels were 0.26 eV from measured ones on average, and mostly too deep, and localised holes were up to 0.8 eV too deep; formation energies were 0.5 eV off for Schottky and Frenkel pairs, nearly all in halides, and a like calculation of neutral oxygen vacancies was 0.8 eV off. All those tests but the oxygen vacancies' had VASP's energies for the supercells, and not our DFT code's. The cells weren't relaxed again in our DFT code, which would usually change the energies only slightly. A capture's relaxation and emission peak are more sensitive to that."}, "notes": ["Charges from +1 to −1 were calculated, in a supercell of 72 atoms whose images lie 10.6 Å apart. There, at one mean-value k-point, away from Γ, VASP relaxed nine defect structures with PBEsol, and then, with r²SCAN, the best at each charge that the defect held. A relaxation stops, often at its first step in the second functional, once it is predicted to gain under 4 meV more in the first or 8 meV in the second, and that gain is counted. One that runs out of steps may have up to 50 meV left. The size correction (after Kumagai and Oba) uses a static permittivity of 18 to 26 by axis.", "Each charge's spin was chosen at a k-point that splits degenerate levels, and in PBEsol unless another came close there, so a higher one may be the true one. Only the nearest neighbours are listed, so longer bonds may be left out. HSE06 often makes so wide a gap too narrow, by a few tenths of an eV or, in the widest, by over 2 eV, so levels may lie further from one edge or both than is given, and one just inside the true gap may be missed. The edges' error also passes into the formation energies of charged states, and of those with a shallow or localised carrier.", "The remaining notes are on the crystal's structure and ground state.", "The gap in r²SCAN is typically 20 to 30% too narrow, by our tests."], "caution": "Some of these results are doubtful; see the notes after them.", "values": {"host_band_gap_eV": 2.4, "stable_charges": null, "transition_levels": [{"charges": "0/-1", "above_valence_band_eV": null, "below_conduction_band_eV": null}], "formation_energy_with_fermi_level_at_valence_band_top_eV": {"0": 1.0, "-1": 1.69}, "formation_energy_with_fermi_level_in_mid_gap_eV": null, "growth_for_these_energies": {"favours_the_defect": "most", "chemical_potentials_from_elements_at_0_K_eV": {"Si": -3.04, "V": -3.93}, "in_equilibrium_with": ["N₂ gas at 1000 K and 1 bar", "solid Ba₁₂N₇ from our own calculations", "solid BaSiN₂ from the Materials Project"]}, "unpaired_electrons": {"0": 1, "-1": 0}, "capture_of_a_carrier": {"charge_before": 0, "captures": "electron", "zero_phonon_line_eV": 1.72, "relaxation_energy_eV": 0.47, "mean_phonon_energy_meV": 57, "huang_rhys_factor": 8.2, "classical_barrier_to_nonradiative_capture_eV": 0.83, "emission_peak_if_radiative_eV": 1.25, "emission_width_at_300_K_eV": 0.43}}, "structure": {"cell": {"a": 5.885, "b": 11.576, "c": 12.998}, "sites": [["Ba", "8f", 0, 0.0558, 0.1456], ["Ba", "8f", 0, 0.1411, 0.5775], ["V", "8f", 0, 0.245, 0.3321], ["N", "8e", 0.25, 0.277, 0.25], ["N", "8f", 0, 0.0961, 0.3658], ["N", "8f", 0, 0.1665, 0.9426]], "relaxed_in": "r²SCAN", "starting_structure": "a calculated one from the Materials Project"}, "ground_state": {"method": "r²SCAN", "program": "our DFT code", "energy_above_hull_meV_per_atom": 0, "magnetic_order": "none"}, "notes_on_the_results": {"notes": ["Aligned by the mean electrostatic potential, HSE06's valence-band top lies 0.40 eV below r²SCAN's, and its conduction-band bottom 0.26 eV above r²SCAN's, whose gap is 1.75 eV with the supercell's settings. Unless it is said below, a deep level stays put while those edges move, so its depth changes by that edge's shift.", "The formation energies and levels are from single points in our DFT code with r²SCAN, at the same k-point, on the structures that VASP relaxed: the perfect cell's and the defect's at charges of +1, 0 and −1, and also as the trapped hole distorts it. The elements' energies are our DFT code's too, as the chemical potentials are. The structures, the spins, the orbitals that decide which states count and the relaxation that follows a capture are VASP's. So are r²SCAN's own gap and band edges above.", "At the level (0/−1) the hole is localised on a pair of N that were 2.97 Å apart. Its energy is taken from the orbital that it empties, in the distorted cell with that orbital filled, since r²SCAN would spread it out, and moves with the valence-band top from r²SCAN to HSE06.", "At a charge of −1, it has 4 N at 1.74 to 1.81 Å, where V had 4 N at 1.76 to 1.86 Å. At a charge of +1, with two unpaired electrons and 43% of the atoms' spin on two N, it has 4 N at 1.72 to 1.75 Å, where V had 4 N at 1.76 to 1.86 Å. At a charge of 0 the defect has the localised hole. It is shared by two N, which close from 2.97 to 2.82 Å and hold 39% and 33% of its orbital.", "At a charge of 0 the defect can capture an electron from the conduction-band bottom, which frees 1.72 eV. The atoms then move, by 2.2 amu^½ Å in mass-weighted distance, and give 0.47 eV to phonons, so the emission peaks at 1.25 eV. Of that relaxation, 0.17 eV is the correction for the cell's size, mostly for the ions' polarisation beyond it. The motion and its forces are only those within the cell. By the forces that set off that motion, the phonons' mean energy is 57 meV, and so the Huang–Rhys factor is 8.2. That makes the band 0.39 eV wide at half its height in the cold, and 0.43 eV at 300 K. The two states' parabolas cross 0.83 eV up, which is the classical barrier to capture without light. Any error in HSE06's gap passes into these energies. Stiff modes rule the phonons' mean energy, so the Huang–Rhys factor is a lower bound. In our tests in GaN, this method's emission peaks were 0.15 to 0.9 eV too low.", "The energy at a charge of +1 turns on whether one of its orbitals shifts with a band edge from r²SCAN to HSE06, so neither that nor its levels are settled. Whether a charge more positive than 0 is stable isn't known, since that turns on an energy that this method can't give.", "N₂ is taken as no richer than at 1000 K and 1 bar, and all else is at 0 K. With the Fermi level less than 0.72 eV below the conduction-band bottom its energy is below zero, so it would form until it had pushed the Fermi level back.", "With two or more holes, this defect may have a lower structure than the search found, since the atoms around it can then bond or move in more ways than were tried. So the values that this is likeliest to change aren't given, and the others are for the structures that were found.", "The remaining notes are on the crystal's structure and ground state.", "Learned potentials relaxed some other structures of this formula and put them higher, and DFT didn't calculate them, so one may still be lower."]}, "run_times": {"this_property": ["Our DFT code, r²SCAN single point (24 atoms, 24 k-points): 13 s on 4 vCPUs (AMD EPYC).", "Our DFT code, HSE06 single point with band energies (24 atoms, 24 k-points, bands at 1 k-point): 3.1 min on 16 vCPUs (AMD EPYC).", "Our DFT code, r²SCAN single point with band energies (24 atoms, 75 k-points, bands at 4 k-points): 8 s on 16 vCPUs (AMD EPYC).", "Our DFT code, r²SCAN DFPT Γ-point phonons, permittivity and Born charges with their ground state (24 atoms, 48 k-points, further k-points of its own for the field's response): 1.9 min on 16 vCPUs (AMD EPYC).", "pydefect, finite-size charge corrections, 17 runs: 2 to 3 s each on 4 vCPUs, summing to 39 s.", "Our DFT code, r²SCAN single point, 5 runs (72 atoms, 1 k-point): from 27 s to 3.2 min (spin-polarised, charged cell) on 4 vCPUs (Intel Xeon), summing to 8.7 min.", "Our DFT code, r²SCAN single point with band energies (24 atoms, 75 k-points, bands at 13 k-points): 31 s on 4 vCPUs (Intel Xeon).", "Its runs, timed or not, include those on the perfect crystal, and any on an element, but not those behind its hull of competing phases."]}}